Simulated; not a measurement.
{"formula": "SrYCoO4", "space_group": "P1", "property": "Bader charges", "method": {"name": "r²SCAN+U (U = 2.3 eV on Co), with Bader's analysis of the density", "program": "our DFT code", "known_error": "In our tests on over 100 crystals, our DFT code's and VASP's mean charges of an element differed by 0.01 e in the median, and by about 0.3 e at most, in perchlorates, where our DFT code's match a calculation with all the electrons."}, "notes": ["Sites are numbered by element in the order of the structure's list, and are given only where an element's atoms differ by 0.05 e or more.", "A Bader charge is not an oxidation state: in a salt it's usually smaller, and in an alloy it also counts how the atoms share the space.", "Our own script averages the atoms' charges, and gives any maximum of the density on a bond between two like atoms of a non-metal or metalloid to those atoms.", "The remaining notes are on the crystal's structure and ground state.", "In a compound of low-spin Fe, Co or Ni without moments, the gap in r²SCAN+U can be too wide as well as too narrow."], "caution": "The crystal's structure or ground state is in some doubt; see the notes after the results.", "structure": {"cell": {"a": 6.521, "b": 7.463, "c": 8.347, "alpha": 63.45, "beta": 67.42, "gamma": 73.37}, "sites": [["Sr", "1a", 0, 0, 0], ["Sr", "1a", -0.0006, 0.2499, 0.4997], ["Sr", "1a", 0.9999, 0.4998, 0.9996], ["Sr", "1a", 0.9998, 0.7503, 0.4997], ["Y", "1a", 0.5599, 0.4257, 0.869], ["Y", "1a", 0.5599, 0.9341, 0.8508], ["Y", "1a", 0.5598, 0.6808, 0.3589], ["Y", "1a", 0.5596, 0.1793, 0.3604], ["Co", "1a", 0.2796, 0.0896, 0.1796], ["Co", "1a", 0.2796, 0.3407, 0.6798], ["Co", "1a", 0.2796, 0.5905, 0.18], ["Co", "1a", 0.2796, 0.8393, 0.6798], ["O", "1a", 0.3097, 0.4646, 0.4223], ["O", "1a", 0.3101, 0.9579, 0.4221], ["O", "1a", 0.2987, 0.0887, 0.6728], ["O", "1a", 0.3114, 0.2114, 0.9217], ["O", "1a", 0.3006, 0.3361, 0.1772], ["O", "1a", 0.3204, 0.8363, 0.1668], ["O", "1a", 0.3222, 0.5835, 0.6715], ["O", "1a", 0.3116, 0.7106, 0.922], ["O", "1a", 0.6037, 0.0585, 0.0989], ["O", "1a", 0.6034, 0.2893, 0.598], ["O", "1a", 0.6032, 0.5397, 0.1006], ["O", "1a", 0.6032, 0.8107, 0.5979], ["O", "1a", 0.9395, 0.8783, 0.7656], ["O", "1a", 0.9393, 0.3864, 0.7647], ["O", "1a", 0.9385, 0.6359, 0.2649], ["O", "1a", 0.9409, 0.1293, 0.2642]], "relaxed_in": "r²SCAN+U (U = 2.3 eV on Co)", "starting_structure": "a calculated one from the Materials Project"}, "values": {"mean_charges_e": {"Sr": 1.58, "Y": 2.21, "Co": 1.49, "O": -1.32}, "charges_of_unlike_sites_e": {"O1": -1.27, "O2": -1.27, "O3": -1.27, "O4": -1.27, "O5": -1.27, "O6": -1.26, "O7": -1.26, "O8": -1.27, "O9": -1.34, "O10": -1.34, "O11": -1.34, "O12": -1.34, "O13": -1.4, "O14": -1.4, "O15": -1.4, "O16": -1.4}, "mean_basin_volumes_Å3": {"Sr": 15.0, "Y": 12.7, "Co": 7.0, "O": 12.1}}, "ground_state": {"method": "r²SCAN+U", "program": "our DFT code", "energy_above_hull_meV_per_atom": 54, "magnetic_order": "none"}, "notes_on_the_results": {"notes": ["The remaining notes are on the crystal's structure and ground state.", "The crystal's relaxation moved far from the starting structure."]}, "run_times": {"this_property": ["Our DFT code, r²SCAN+U single point with Bader charges (28 atoms, 120 k-points): 92 s on 16 vCPUs (Intel Xeon)."]}}